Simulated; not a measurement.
{"formula": "Na3BiMg2O6", "space_group": "C2/m", "property": "infrared spectrum", "method": {"name": "r²SCAN, from the harmonic vibrations at Γ and the Born charges", "program": "dft", "known_error": "In our tests of r²SCAN on 200 measured infrared and Raman lines of 41 crystals, half of the frequencies were within 1.6% and nine in ten within 7%, soft ones worst, but no intensity was compared with a measurement."}, "notes": ["By symmetry, the optical modes are 7Ag + 8Bg, seen in Raman spectra alone; and 7Au + 11Bu, seen in infrared spectra alone.", "Only a few kinds of bond are examined in naming a mode's motion, so it may also stretch others.", "The lines are at their harmonic, transverse frequencies. Stability away from Γ wasn't calculated. Intensities are areas, averaged over directions and for a mole of the formula as it's written. A relative one has the largest as 100, and is null where symmetry forbids the line. Brackets give the direction of the field that is absorbed. Only the main shares of the kinetic energy are given.", "The values leave out spin–orbit coupling.", "The remaining notes are on the crystal's structure and ground state.", "The gap in r²SCAN is typically 20 to 30% too narrow, by our tests."], "caution": "Some of these results are doubtful; see the notes after them.", "structure": {"cell": {"a": 5.426, "b": 9.402, "c": 5.7, "beta": 108.42}, "sites": [["Na", "2a", 0, 0, 0], ["Na", "4g", 0, 0.3278, 0], ["Bi", "2d", 0, 0.5, 0.5], ["Mg", "4h", 0, 0.1664, 0.5], ["O", "4i", 0.2395, 0, 0.7088], ["O", "8j", 0.2346, 0.3348, 0.7085]], "relaxed_in": "r²SCAN", "starting_structure": "a calculated one from the Materials Cloud three-dimensional crystals database, as copied in the data set Massive Atomic Diversity"}, "values": {"infrared_active_lines": 18, "strongest_line_cm-1": 353, "its_intensity_km_per_mol": 1612, "total_intensity_km_per_mol": 5501, "highest_polar_longitudinal_frequency_cm-1": 617, "lines": [{"frequency_cm-1": 159, "symmetry": "Bu (⊥ b)", "relative_intensity": 1, "raman_active": false, "kinetic_energy": "Na 80%, Bi 18%"}, {"frequency_cm-1": 164, "symmetry": "Bu (⊥ b)", "relative_intensity": 0, "raman_active": false, "kinetic_energy": "Bi 34%, Mg 31%, Na 28%"}, {"frequency_cm-1": 165, "symmetry": "Au (∥ b)", "relative_intensity": 1, "raman_active": false, "kinetic_energy": "Na 80%, Bi 18%"}, {"frequency_cm-1": 211, "symmetry": "Bg", "relative_intensity": null, "raman_active": true, "kinetic_energy": "Na 83%, Mg 16%"}, {"frequency_cm-1": 224, "symmetry": "Bu (⊥ b)", "relative_intensity": 1, "raman_active": false, "kinetic_energy": "Na 85%"}, {"frequency_cm-1": 224, "symmetry": "Ag", "relative_intensity": null, "raman_active": true, "kinetic_energy": "Na 99%"}, {"frequency_cm-1": 230, "symmetry": "Au (∥ b)", "relative_intensity": 2, "raman_active": false, "kinetic_energy": "Na 90%"}, {"frequency_cm-1": 232, "symmetry": "Bg", "relative_intensity": null, "raman_active": true, "kinetic_energy": "Na 84%, Mg 16%"}, {"frequency_cm-1": 237, "symmetry": "Bu (⊥ b)", "relative_intensity": 1, "raman_active": false, "kinetic_energy": "Na 80%"}, {"frequency_cm-1": 279, "symmetry": "Bg", "relative_intensity": null, "raman_active": true, "kinetic_energy": "Mg 70%, Na 28%"}, {"frequency_cm-1": 280, "symmetry": "Bu (⊥ b)", "relative_intensity": 29, "raman_active": false, "kinetic_energy": "Na 52%, O 39%"}, {"frequency_cm-1": 295, "symmetry": "Au (∥ b)", "relative_intensity": 6, "raman_active": false, "kinetic_energy": "O 42%, Mg 26%, Bi 20%"}, {"frequency_cm-1": 298, "symmetry": "Bu (⊥ b)", "relative_intensity": 14, "raman_active": false, "kinetic_energy": "O 41%, Na 33%"}, {"frequency_cm-1": 302, "symmetry": "Bg", "relative_intensity": null, "raman_active": true, "kinetic_energy": "O 98%", "motion": "stretches Mg–O"}, {"frequency_cm-1": 304, "symmetry": "Ag", "relative_intensity": null, "raman_active": true, "kinetic_energy": "O 98%", "motion": "stretches Mg–O"}, {"frequency_cm-1": 317, "symmetry": "Bu (⊥ b)", "relative_intensity": 0, "raman_active": false, "kinetic_energy": "O 62%, Mg 25%"}, {"frequency_cm-1": 326, "symmetry": "Au (∥ b)", "relative_intensity": 2, "raman_active": false, "kinetic_energy": "O 74%, Mg 19%", "motion": "stretches Mg–O"}, {"frequency_cm-1": 342, "symmetry": "Bg", "relative_intensity": null, "raman_active": true, "kinetic_energy": "O 98%", "motion": "stretches Mg–O"}, {"frequency_cm-1": 346, "symmetry": "Ag", "relative_intensity": null, "raman_active": true, "kinetic_energy": "Mg 89%", "motion": "stretches Mg–O"}, {"frequency_cm-1": 349, "symmetry": "Au (∥ b)", "relative_intensity": 100, "raman_active": false, "kinetic_energy": "O 59%, Mg 39%", "motion": "stretches Mg–O"}, {"frequency_cm-1": 350, "symmetry": "Bg", "relative_intensity": null, "raman_active": true, "kinetic_energy": "Mg 87%", "motion": "stretches Mg–O"}, {"frequency_cm-1": 353, "symmetry": "Bu (⊥ b)", "relative_intensity": 100, "raman_active": false, "kinetic_energy": "O 55%, Mg 41%", "motion": "stretches Mg–O"}, {"frequency_cm-1": 404, "symmetry": "Bu (⊥ b)", "relative_intensity": 9, "raman_active": false, "kinetic_energy": "O 64%, Mg 32%", "motion": "stretches Mg–O"}, {"frequency_cm-1": 419, "symmetry": "Au (∥ b)", "relative_intensity": 0, "raman_active": false, "kinetic_energy": "O 100%", "motion": "stretches Mg–O"}, {"frequency_cm-1": 423, "symmetry": "Ag", "relative_intensity": null, "raman_active": true, "kinetic_energy": "O 97%", "motion": "stretches Mg–O"}, {"frequency_cm-1": 424, "symmetry": "Bg", "relative_intensity": null, "raman_active": true, "kinetic_energy": "O 97%", "motion": "stretches Mg–O"}, {"frequency_cm-1": 462, "symmetry": "Ag", "relative_intensity": null, "raman_active": true, "kinetic_energy": "O 100%", "motion": "stretches Mg–O"}, {"frequency_cm-1": 492, "symmetry": "Bg", "relative_intensity": null, "raman_active": true, "kinetic_energy": "O 94%", "motion": "stretches Bi–O"}, {"frequency_cm-1": 497, "symmetry": "Ag", "relative_intensity": null, "raman_active": true, "kinetic_energy": "O 94%", "motion": "stretches Bi–O"}, {"frequency_cm-1": 518, "symmetry": "Bu (⊥ b)", "relative_intensity": 24, "raman_active": false, "kinetic_energy": "O 92%", "motion": "stretches Bi–O"}, {"frequency_cm-1": 523, "symmetry": "Au (∥ b)", "relative_intensity": 18, "raman_active": false, "kinetic_energy": "O 97%", "motion": "stretches Bi–O"}, {"frequency_cm-1": 524, "symmetry": "Bu (⊥ b)", "relative_intensity": 32, "raman_active": false, "kinetic_energy": "O 83%", "motion": "stretches Bi–O"}, {"frequency_cm-1": 568, "symmetry": "Ag", "relative_intensity": null, "raman_active": true, "kinetic_energy": "O 100%", "motion": "stretches Bi–O"}]}, "ground_state": {"method": "r²SCAN", "program": "dft", "energy_above_hull_meV_per_atom": 0, "magnetic_order": "none"}, "notes_on_the_results": {"notes": ["The second strongest line, at 349 cm⁻¹, is 100% as strong as the strongest, so a small error could make them change places.", "The Born charges, as means over directions and each element's atoms, are 1.10 for Na, 3.95 for Bi, 1.90 for Mg and −1.84 for O. A line's dipole needn't follow from the mean Born charges, since their principal values run from 0.79 to 1.37 for Na, from 1.13 to 2.29 for Mg and from −2.31 to −1.50 for O."]}, "run_times": {"this_property": ["r²SCAN DFPT Γ-point phonons, permittivity and Born charges with their ground state (12 atoms, 5×5×5 k-mesh, further k-points of its own for the field's response): 29 s on 16 vCPUs (AMD EPYC)."]}}